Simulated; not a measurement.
{"formula": "Ag5SF2", "space_group": "Cm", "property": "electric field gradients and quadrupole couplings", "method": {"name": "r²SCAN", "program": "dft", "known_error": "In our tests on 74 crystals, 83 quadrupole couplings of various elements lay typically 10% from the measured ones, and within 25% four times in five, though small ones can be far off."}, "notes": ["The gradients are for atoms at rest. Vzz is the tensor's principal value of largest size. A coupling is the size of eQVzz/h, for the isotope's tabulated quadrupole moment Q (Stone, IAEA, INDC(NDS)-0833, 2021). A site's number counts its element's sites in the structure's order."], "caution": "Some of these results are doubtful; see the notes after them.", "values": {"sites": {"Ag1": {"Vzz_1e21_V_per_m2": 2.69, "asymmetry": 0.47}, "Ag2": {"Vzz_1e21_V_per_m2": -10.6, "asymmetry": 0.25}, "Ag3": {"Vzz_1e21_V_per_m2": -8.76, "asymmetry": 0.15}, "Ag4": {"Vzz_1e21_V_per_m2": 4.63, "asymmetry": 0.67}, "Ag5": {"Vzz_1e21_V_per_m2": 5.51, "asymmetry": 0.96}, "S": {"Vzz_1e21_V_per_m2": -3.81, "asymmetry": 0.18, "Vzz_axis": "at 35° to its shortest bond (to Ag)", "isotope": "33S", "quadrupole_coupling_size_MHz": 6.39, "highest_NQR_line_MHz": 3.21}, "F1": {"Vzz_1e21_V_per_m2": 2.49, "asymmetry": 0.16}, "F2": {"Vzz_1e21_V_per_m2": 6.19, "asymmetry": 0.07}}}, "structure": {"cell": {"a": 11.725, "b": 3.148, "c": 7.993, "beta": 117.08}, "sites": [["Ag", "2a", 0, 0, 0], ["Ag", "2a", 0.1312, 0, 0.6882], ["Ag", "2a", 0.2943, 0, 0.4968], ["Ag", "2a", 0.5712, 0, 0.3322], ["Ag", "2a", 0.7296, 0, 0.1588], ["S", "2a", 0.3166, 0, 0.9862], ["F", "2a", 0.4881, 0, 0.7549], ["F", "2a", 0.9484, 0, 0.4221]], "relaxed_in": "r²SCAN", "starting_structure": "a calculated one from the Alexandria database"}, "ground_state": {"method": "r²SCAN", "program": "dft", "energy_above_hull_meV_per_atom": 62, "magnetic_order": "none"}, "notes_on_the_results": {"notes": ["At S, a coarser mesh of k-points changes the gradient by 9%.", "By Löwdin's projections, S's p orbital along the axis of Vzz holds 1.65 electrons, and the two across it 1.56 each on average. These counts move charge from anions to cations, so they compare only between sites with like neighbours, and to about 0.03 electron. In our tests an imbalance of under 0.2 electron followed the gradient poorly.", "At Ag1, Ag2, Ag3, Ag4, Ag5, F1 and F2, a coarser mesh of k-points may change the gradient by up to a quarter, or by 0.04 × 10²¹ V/m² where it is small.", "Where the asymmetry is near 1, Vzz's sign and axis say little."]}, "run_times": {"this_property": ["r²SCAN single point with electric field gradients, 2 runs (8 atoms): 23 s (1,440 k-points) and 55 s (3,267 k-points) on 16 vCPUs (AMD EPYC).", "r²SCAN single point (8 atoms, 735 k-points): 23 s on 16 vCPUs (AMD EPYC).", "Together these used 27 vCPU-minutes."]}}